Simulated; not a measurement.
{"property": "XPS core-level shifts at a defect", "host": "α-Al₂O₃", "formula": "Al2O3", "space_group": "R-3c", "defect": "Ga on a site of Al next to Zr on a site of Al", "symbol": "Ga_Al–Zr_Al(-1)", "charge": -1, "series": ["Core-level shifts of Zr in α-Al₂O₃", "Core-level shifts of Ga in α-Al₂O₃", "Core-level shifts of the host's atoms around a guest on a site of Al next to Zr on a site of Al in α-Al₂O₃"], "method": "Every value is calculated by DFT, and not measured, in the plane-wave PAW program VASP 6.6.1. The cell has 190 sites, on a lattice from r²SCAN in our DFT code, with one mean-value k-point, a cutoff of 410 eV, a finer grid for the density than usual and the PAW files Al_GW, Ga_d_GW, O and Zr_sv. The start is the lowest state of this charge in an earlier search of many sites, shapes and spins, in r²SCAN and HSE06. Its relaxation is in the meta-GGA r²SCAN, as a closed shell. That state's bonds, charges and core levels are used to choose at most three atoms, within 5.5 Å of the defect. On that structure, r²SCAN, the screened hybrid HSE06 and the GGA PBEsol give each one's binding energy as the difference of two total energies (ΔSCF), without and with a whole core hole. Its electron leaves the cell, the valence electrons relax, and the atoms and the other core electrons are held. The hole has no spin, and there is no spin–orbit coupling. Such an energy holds a constant of the PAW file, so only its shift is given, from a reference in the same supercell. Our own code aligns each cell with the perfect one by its far atoms' core levels, and takes out the potential of a charged defect's images, as Kumagai and Oba's point charges (Phys. Rev. B 89, 195205) in the crystal's calculated static permittivity. Bader charges are from critic2, with the smooth valence density summed in the whole density's basins, so they can differ from all-electron ones. The warm-ups start from neutral atoms' density, which in a charged cell draws a harmless warning from VASP's mixer (BRMIX).", "definitions": "A positive shift is to a higher binding energy. It's that between two peaks of one sample, with one Fermi level, in the limit of few defects. A defect that moves the Fermi level also moves all the peaks together, which isn't counted. A charged defect's own potential is counted, with no screening by free carriers or by a nearby defect of the other sign. The initial-state part is from the Kohn–Sham core level in the ground state, and the screening part is the rest, which is negative where the electrons screen the hole better than at the reference. The final state is the one that an SCF with a closed shell reached, and there are no satellites, widths or intensities. Few atoms lie beside a dilute defect, so a shift doesn't show that its peak could be seen. A small v is a vacancy.", "lab_check": "This method missed its lab check, whose mark was a mean miss of 25%. On 36 shifts of a host's atom with one or two known bonds changed, r²SCAN's mean miss was 0.63 eV, or 56% of the measured shifts' mean size (59% in HSE06 and 52% in PBEsol). Of the 34 that were measured at 0.3 eV or more, it gave 33 the right sign and 1 almost no shift, but it gave the smaller shift of Si–H in silicon the wrong sign. All are lines of O, C, Si, Ge or As, so no metal's line was checked, and none was measured at a lone defect in a bulk crystal. They are of the same bond at a surface, at an interface or in a film, where its strain, screening and charge differ. Our shift was too large in 13 of the 14 where our defect was charged (mostly O–H), and too small in 15 of the 22 where it was neutral. On 6 shifts between two forms of a guest, mostly in heavily doped or implanted samples, r²SCAN's mean miss was 2.55 eV (89%), with every sign right. Most of that miss is from two shifts in SiO₂ between forms of opposite charge, which it made about 2.5 times too large.", "known_error": "In our tests in r²SCAN, a cell about twice as large moved 35 shifts at 16 charged defects by a mean 0.02 eV (1.5% of their mean size) and at most 0.08, and 12 shifts at 6 neutral ones by a mean 0.04 eV (6%) and at most 0.15, at a deep defect in silicon. A cutoff of 600 eV with harder PAW files for the light elements moved 20 shifts by a mean 0.01 eV (0.7%). Like atoms' core levels in the perfect cells differ by up to 0.04 eV, and mostly by under 0.01, so a shift of under 0.1 eV means little. Searching 61 defects again, with three times the random moves, found a lower state at 7 of their 183 stable charges (4%).", "lines": [{"line": "Zr 3d", "atom": "Zr1", "which": "the defect's own Zr", "neighbours_in_r²SCAN": "6 O at 2.05 to 2.18 Å and 1 Ga at 2.52 Å", "Bader_charge_in_r²SCAN_e": 2.31, "against": "the line of Zr_Al(+1) in the same crystal", "shift_eV": {"r²SCAN": -3.38, "HSE06": -3.59, "PBEsol": -3.09}, "agreement_between_methods": "The three methods agree on the sign. They span 0.50 eV, or 15% of their mean size.", "parts_in_r²SCAN_eV": {"initial_state": -2.84, "screening": -0.54}, "alignment_and_images_included_in_r²SCAN_eV": -0.67, "reference_sites_in_r²SCAN": [{"neighbours": "6 O at 1.98 to 2.15 Å", "Bader_charge_e": 2.64}]}, {"line": "Ga 2p", "atom": "Ga2", "which": "the defect's own Ga", "neighbours_in_r²SCAN": "3 O at 1.92 Å", "Bader_charge_in_r²SCAN_e": 1.09, "against": "the line of Ga_Al(0) in the same crystal", "shift_eV": {"r²SCAN": -2.12, "HSE06": -2.16, "PBEsol": -2.02}, "agreement_between_methods": "The three methods agree on the sign. They span 0.14 eV, or 7% of their mean size.", "parts_in_r²SCAN_eV": {"initial_state": -1.48, "screening": -0.64}, "alignment_and_images_included_in_r²SCAN_eV": -0.25, "reference_sites_in_r²SCAN": [{"neighbours": "6 O at 1.90 to 2.05 Å", "Bader_charge_e": 1.98}]}, {"line": "O 1s", "atom": "O7", "which": "the O whose bonds the defect changes most, or one of several such, which is on or near a site of its own, 2.1 Å from the nearest part of the defect", "neighbours_in_r²SCAN": "2 Al at 1.77 Å and 1 Zr at 2.05 Å", "Bader_charge_in_r²SCAN_e": -1.55, "against": "the line of O in the perfect crystal", "shift_eV": {"r²SCAN": -1.67, "HSE06": -1.66, "PBEsol": -1.59}, "agreement_between_methods": "The three methods agree on the sign. They span 0.08 eV, or 5% of their mean size.", "parts_in_r²SCAN_eV": {"initial_state": -1.31, "screening": -0.36}, "alignment_and_images_included_in_r²SCAN_eV": -0.23, "reference_sites_in_r²SCAN": [{"neighbours": "4 Al at 1.86 to 1.97 Å", "Bader_charge_e": -1.68}]}], "structure_in_r²SCAN": {"shape": "One Zr lies 0.36 Å from a 6-fold site of Al, with 6 O at 2.05 to 2.18 Å and 1 Ga at 2.52 Å. One Ga lies on a 6-fold site of Al, with 3 O at 1.92 Å. Those two atoms are 2.52 Å apart.", "largest_force_eV_per_Å": 0.02, "triplet_above_the_closed_shell_at_this_structure_and_k_point_eV": 2.02, "nearest_and_most_shifted_atoms": {"columns": "atom, x, y and z (Å from the defect's middle), Bader charge (e), and initial-state shift (eV; Al 2p, Ga 2p, O 1s and Zr 3d) from its own site in the perfect crystal, or for one of the defect's own atoms from its reference", "rows": ["Zr1 0.000 0.000 -1.259 +2.31 -2.84", "Ga2 0.000 0.000 1.259 +1.09 -1.48", "O3 1.792 -0.136 1.947 -1.59 -0.32", "O4 -1.014 -1.484 1.947 -1.59 -0.33", "O5 -0.778 1.620 1.948 -1.59 -0.33", "O6 0.911 1.652 -0.454 -1.55 -1.30", "O7 -1.887 -0.037 -0.454 -1.55 -1.31", "O8 0.975 -1.615 -0.453 -1.55 -1.31", "O9 -1.025 1.478 -2.489 -1.62 -0.67", "O10 1.793 0.148 -2.490 -1.62 -0.67", "O11 -0.767 -1.627 -2.489 -1.62 -0.67", "Al12 -2.508 1.441 -1.192 +2.52 -0.65", "Al13 0.006 -2.892 -1.192 +2.52 -0.65", "Al14 2.503 1.451 -1.192 +2.52 -0.65", "Al15 0.017 2.809 0.552 +2.52 -0.46", "Al16 -2.441 -1.390 0.551 +2.52 -0.46"]}, "references": {"Ga_Al(0)": "One Ga lies on a 6-fold site of Al, with 6 O at 1.90 to 2.05 Å.", "Zr_Al(+1)": "One Zr lies on a 6-fold site of Al, with 6 O at 1.98 to 2.15 Å."}, "primitive_cell_Å": ["-4.7596 0.0000 0.0000", "2.3798 -4.1219 0.0000", "-2.3798 1.3740 4.3321"], "supercell_matrix": [[-2, -3, -1], [0, 2, -1], [3, 0, -1]], "nearest_image_Å": 12.7}, "run_times": ["r²SCAN relaxation in VASP, with core levels and a triplet's single point, 3 runs (190 atoms): 518 to 678 s each on 16 vCPUs (AMD EPYC, Intel Xeon).", "r²SCAN relaxation of the perfect cell in VASP, with core levels (190 atoms): 185 s on 16 vCPUs (Intel Xeon).", "r²SCAN single point in VASP, and its Bader charges in critic2, 4 runs (190 atoms): 283 to 506 s each on 16 vCPUs (AMD EPYC).", "r²SCAN single points without a core hole and with each, in VASP, from a semilocal warm-up, 4 runs (190 atoms): 357 to 919 s each on 16 vCPUs (AMD EPYC, Intel Xeon).", "HSE06 single point without a core hole, in VASP, from a semilocal warm-up, 4 runs (190 atoms): 898 to 1,706 s each on 16 vCPUs (AMD EPYC).", "HSE06 single point with a core hole, in VASP, from a semilocal warm-up, 6 runs (190 atoms): 961 to 1,333 s each on 16 vCPUs (AMD EPYC, Intel Xeon).", "PBEsol single points without a core hole and with each, in VASP, from a semilocal warm-up, 4 runs (190 atoms): 316 to 739 s each on 16 vCPUs (AMD EPYC, Intel Xeon).", "PBEsol single point without a core hole, in VASP, from a semilocal warm-up (190 atoms): 137 s on 16 vCPUs (AMD EPYC)."]}